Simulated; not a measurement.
{"formula": "MgZn7Se8", "space_group": "F-43m", "property": "a dopant's or impurity's charge states, levels and formation energy", "of": {"defect": "Nb on Mg's site"}, "series": ["Guests on Mg's site in MgZn7Se8 (F-43m)", "Nb on Mg's site in different crystals"], "results": {"r²SCAN": {"method": {"name": "r²SCAN supercell at one k-point, searched from several starting structures in PBEsol, corrected for its size, and set against HSE06's band edges, with the energies of the states that are stable or nearly so from a larger supercell of 128 atoms", "program": "VASP 6.6.1 for the supercells and the alignment of the band edges, and our DFT code for the host's permittivities, gap in HSE06 and competing phases, with our own scripts for the search, the relaxations and the size correction", "known_error": "As it's run here, against 33 measured levels of 4d and 5d metals on a site (21 in Si or Ge), this method was 0.18 eV off on average, or 14% of the gap (35% at worst), and mostly too high, where guessing mid-gap is 26% off. Any that it didn't find in the gap (5) count as at its edge. That passed our mark. The tests of the method as it's run here weren't blind: the calculation, and our rules for which values count, were refined after results on those cases had been seen, though nothing was fitted to them. Formation energies were checked only for 8 interstitial 3d metals in Si, and were 0.43 eV (16%) from measured ones on average, and mostly too low.", "formation_energies": "They are VASP's, all lowered by 0.01 eV, which is our DFT code's difference from it on single points at a charge of +1, each with its own elements. That is because VASP's PAW files here are lighter."}, "values": {"host_band_gap_in_HSE06_eV": 2.5, "stable_charges": [3, 2, 1, 0], "further_charges_may_be_stable": true, "transition_levels": [{"charges": "+3/+2", "above_valence_band_eV": 0.23, "below_conduction_band_eV": 2.27}, {"charges": "+2/+1", "above_valence_band_eV": 0.65, "below_conduction_band_eV": 1.85}, {"charges": "+1/0", "above_valence_band_eV": 2.41, "below_conduction_band_eV": 0.08}], "formation_energy_with_fermi_level_at_valence_band_top_eV": {"+3": -0.66, "+2": -0.43, "+1": 0.21, "0": 2.63, "-1": 6.01}, "formation_energy_with_fermi_level_in_mid_gap_eV": 1.46, "growth_for_these_energies": {"favours_the_defect": "most", "chemical_potentials_from_elements_at_0_K_eV": {"Nb": -0.35, "Mg": -1.41}, "in_equilibrium_with": ["the phases into which the crystal would decompose, in its place", "solid NbZn₂ from the Materials Project", "solid ZnSe from the Materials Project", "solid Nb₃Se₄ from the Materials Project", "solid MgSe from the Materials Project"]}, "unpaired_electrons": {"+3": 0, "+2": 1, "+1": 2, "0": 3}, "capture_of_a_carrier": {"charge_before": 2, "captures": "electron", "zero_phonon_line_eV": 1.85, "relaxation_energy_eV": 0.26, "mean_phonon_energy_meV": 25, "huang_rhys_factor": 10.5, "classical_barrier_to_nonradiative_capture_eV": 2.38, "emission_peak_if_radiative_eV": 1.58, "emission_width_at_300_K_eV": 0.29}}, "bader_charges": {"method": "Bader's partition of r²SCAN's density in our DFT code, on VASP's structures and spins, in units of e. They are usually much smaller than formal charges.", "by_the_cell's_charge": {"+3": {"guest": 1.77, "atom_that_it_replaces": 1.64, "nearest_neighbours": [{"element": "Se", "count": 4, "mean_charge": -0.78, "in_the_perfect_crystal": -1.04}]}, "+2": {"guest": 1.64, "atom_that_it_replaces": 1.64, "nearest_neighbours": [{"element": "Se", "count": 4, "mean_charge": -0.84, "in_the_perfect_crystal": -1.04}]}, "+1": {"guest": 1.45, "atom_that_it_replaces": 1.64, "nearest_neighbours": [{"element": "Se", "count": 4, "mean_charge": -0.88, "in_the_perfect_crystal": -1.04}]}, "0": {"guest": 1.22, "atom_that_it_replaces": 1.64, "nearest_neighbours": [{"element": "Se", "count": 4, "mean_charge": -0.91, "in_the_perfect_crystal": -1.04}]}}}, "second_code": {"method": "Our DFT code repeated the stable states in r²SCAN as single points on VASP's structures and spins, with its own PAW files and its own energies of the elements. It then searched each for a lower electronic state, with the spin free and the atoms held. The structures, the band edges, any change in a larger supercell and any hydrogen-like estimate are taken from the first calculation, so those aren't checked.", "levels_above_valence_band": {"(+3/+2)": {"VASP_eV": 0.23, "dft_eV": 0.22, "difference_as_percent_of_the_gap": -0.1}, "(+2/+1)": {"VASP_eV": 0.65, "dft_eV": 0.65, "difference_as_percent_of_the_gap": 0.0}, "(+1/0)": {"VASP_eV": 2.41, "dft_eV": 2.42, "difference_as_percent_of_the_gap": 0.4}}, "formation_energy_from_the_elements_in_mid_gap": {"VASP_eV": 2.53, "dft_eV": 2.52, "difference_as_percent": -0.3}, "search_by_charge": {"+3": "It found no state more than 0.05 eV lower.", "+2": "It found no state more than 0.05 eV lower.", "+1": "It found no state more than 0.05 eV lower.", "0": "It found no state more than 0.05 eV lower."}}, "g0w0": {"method": "Our DFT code ran G₀W₀ from r²SCAN, without spin–orbit coupling, on the host's own cell, with a k-mesh of 2×2×2, and on the defect's closed shells, with the supercell's 64 sites and one k-point. A closed shell's quasiparticle gives the level with the atoms held, and our own code corrects that for the cell's size, taking its charge as a point. VASP's energy of the relaxation that follows is added where an electron leaves, and subtracted where one arrives. A level that takes several electrons at once is the mean of its steps. These levels weren't converged in the cell's size or checked against measurements, and a d or f level can depend strongly on the functional from which G₀W₀ starts.", "host's_gap_eV": 2.88, "levels": {"(+3/+2)": {"r²SCAN's_level_as_percent_of_HSE06's_gap": 9, "G₀W₀'s_level_above_its_valence_band_eV": 0.47, "as_percent_of_its_gap": 16, "steps": [{"from_charge": 3, "to_charge": 2, "G₀W₀'s_level_with_the_atoms_held_eV": 0.87, "r²SCAN's_relaxation_energy_eV": 0.28, "change_in_a_larger_supercell_eV": -0.11}]}}}}, "HSE06": {"method": {"name": "HSE06 supercell at one k-point, with the atoms relaxed from where r²SCAN left them after a search in PBEsol, and also from where the other hybrid did, and corrected for its size, with r²SCAN's changes of energy in a larger supercell of 128 atoms", "program": "Our DFT code, after the semilocal runs in VASP 6.6.1, with our own scripts for the search, the relaxations and the size correction", "known_error": "As it's run here, against 33 measured levels of 4d and 5d metals on a site (21 in Si or Ge), this method was 0.12 eV off on average, or 10% of the gap (32% at worst), and mostly too high, where guessing mid-gap is 26% off. Any that it didn't find in the gap (6) count as at its edge. That passed our mark. The tests of the method as it's run here weren't blind: the calculation, and our rules for which values count, were refined after results on those cases had been seen, though nothing was fitted to them."}, "values": {"host_band_gap_eV": 2.5, "stable_charges": [3, 2, 1, 0], "transition_levels": [{"charges": "+3/+2", "above_valence_band_eV": 0.04, "below_conduction_band_eV": 2.46}, {"charges": "+2/+1", "above_valence_band_eV": 0.56, "below_conduction_band_eV": 1.94}, {"charges": "+1/0", "above_valence_band_eV": 2.39, "below_conduction_band_eV": 0.11}], "capture_of_a_carrier": {"charge_before": 2, "captures": "electron", "zero_phonon_line_eV": 1.94, "relaxation_energy_eV": 0.31, "mean_phonon_energy_meV": 25, "huang_rhys_factor": 12.2, "classical_barrier_to_nonradiative_capture_eV": 2.18, "emission_peak_if_radiative_eV": 1.63, "emission_width_at_300_K_eV": 0.31}}}, "DD-RSH-CAM": {"method": {"name": "DD-RSH-CAM supercell at one k-point, with the atoms relaxed from where r²SCAN left them after a search in PBEsol, and corrected for its size, with r²SCAN's changes of energy in a larger supercell of 128 atoms", "program": "Our DFT code, after the semilocal runs in VASP 6.6.1, with our own scripts for the search, the relaxations and the size correction", "known_error": "As it's run here, against 31 measured levels of 4d and 5d metals on a site (21 in Si or Ge), this method was 0.17 eV off on average, or 13% of the gap (32% at worst), and mostly too high, where guessing mid-gap is 25% off. Any that it didn't find in the gap (6) count as at its edge. That passed our mark. It gave no value for 2 more. The tests of the method as it's run here weren't blind: the calculation, and our rules for which values count, were refined after results on those cases had been seen, though nothing was fitted to them."}, "values": {"host_band_gap_eV": 3.2, "stable_charges": [3, 2, 1, 0], "transition_levels": [{"charges": "+3/+2", "above_valence_band_eV": 0.21, "below_conduction_band_eV": 2.99}, {"charges": "+2/+1", "above_valence_band_eV": 0.74, "below_conduction_band_eV": 2.46}, {"charges": "+1/0", "above_valence_band_eV": 2.71, "below_conduction_band_eV": 0.49}]}}}, "formation_energy_from_the_elements_in_mid_gap": {"about": "The guest comes from its element at 0 K, and any atom that it replaces returns to its own, so no compound limits their chemical potentials. The Fermi level is in the middle of HSE06's gap, and each method has its own lowest charge there. The elements have r²SCAN's structures and magnetic orders in each method, but for weak moments and moves worth under 0.05 eV, and any change that r²SCAN found in a larger supercell is added in each. Unless it's noted otherwise, the r²SCAN and rev-vdW-DF2 values are VASP's, shifted by our DFT code's difference from it on single points in r²SCAN. The HSE06 value comes from the same code and supercells as its levels, with no dispersion forces. The rev-vdW-DF2 value comes from single points in VASP on r²SCAN's structures and spins, at each charge within 0.5 eV of the lowest in r²SCAN. HSE06's and rev-vdW-DF2's formation energies haven't been checked against measurements. HSE06's value rests on elemental Nb, and a hybrid is poorly suited to a metal with partly filled d bands.", "r²SCAN": {"program": "VASP, shifted towards our DFT code", "charge": 1, "energy_eV": 2.52}, "HSE06": {"program": "our DFT code", "charge": 1, "energy_eV": 2.35, "by_charge_with_fermi_level_at_valence_band_top_eV": {"+3": 0.51, "+2": 0.55, "+1": 1.1, "0": 3.49}}, "rev-vdW-DF2": {"program": "VASP, shifted towards our DFT code", "charge": 1, "energy_eV": 2.93}, "agreement": {"on_the_sign": "they agree", "spread_eV": 0.58, "spread_as_percent_of_the_mean_size": 22}}, "explaining_quantities": {"about": "These are for the first supercell, and the charges that came out stable, except those whose energy is only an estimate. Each functional relaxes from the last one's structure, and stops once it's predicted to gain under 8 meV more (16 in r²SCAN, after its first step), so distances may be a few hundredths of an Å off its own minimum, or still the last one's. One k-point can split bonds that should be equal, by as much as 6% for a soft centre in a narrow gap, and so a splitting of that size doesn't show a real distortion. A guest's move off its site may be false too. Orbitals are Kohn–Sham ones at the supercell's one k-point, which misses the band edges, and count from that functional's own valence-band top with no correction for the cell's charge, so they aren't transition levels. The nearest atoms needn't all be bonded.", "host_band_edges_on_r²SCAN's_structure_with_the_mean_potentials_aligned": {"r²SCAN": {"valence_band_top_eV": 0.0, "conduction_band_bottom_eV": 1.95}, "HSE06": {"valence_band_top_eV": -0.34, "conduction_band_bottom_eV": 2.16}}, "host_static_permittivity_in_r²SCAN_principal_values": [9.2, 9.2, 9.2], "r²SCAN": {"moments_and_shares": "within VASP's atomic spheres", "nearest_atoms_of_the_replaced_atom_Å": {"Se": [2.52, 2.52, 2.52, 2.52]}, "by_charge": {"+3": {"nearest_atoms_Å": {"Se": [2.41, 2.43, 2.44, 2.44]}, "guest_off_its_site_Å": 0.03, "largest_move_of_a_host_atom_Å": 0.18, "the_cell's_moment_μB": 0, "highest_filled_orbital": {"eV": -0.29, "percent_on_the_guest": 2}, "lowest_empty_orbital": {"eV": 0.94, "percent_on_the_guest": 69}}, "+2": {"nearest_atoms_Å": {"Se": [2.48, 2.48, 2.48, 2.48]}, "guest_off_its_site_Å": 0.03, "largest_move_of_a_host_atom_Å": 0.11, "the_cell's_moment_μB": 1, "moment_on_the_guest_μB": 0.76, "highest_filled_orbital": {"eV": 0.46, "percent_on_the_guest": 65}, "lowest_empty_orbital": {"eV": 0.9, "percent_on_the_guest": 71}}, "+1": {"nearest_atoms_Å": {"Se": [2.54, 2.54, 2.54, 2.54]}, "guest_off_its_site_Å": 0.02, "largest_move_of_a_host_atom_Å": 0.06, "the_cell's_moment_μB": 2, "moment_on_the_guest_μB": 1.42, "highest_filled_orbital": {"eV": 0.71, "percent_on_the_guest": 71}, "lowest_empty_orbital": {"eV": 2.33, "percent_on_the_guest": 63}}, "0": {"nearest_atoms_Å": {"Se": [2.55, 2.6, 2.6, 2.6]}, "guest_off_its_site_Å": 0.31, "largest_move_of_a_host_atom_Å": 0.34, "the_cell's_moment_μB": 3, "moment_on_the_guest_μB": 1.88, "highest_filled_orbital": {"eV": 1.94, "percent_on_the_guest": 65}, "lowest_empty_orbital": {"eV": 2.74, "percent_on_the_guest": 3}}}}, "HSE06": {"moments_and_shares": "Hirshfeld's and Voronoi's, in our DFT code", "nearest_atoms_of_the_replaced_atom_Å": {"Se": [2.52, 2.52, 2.52, 2.52]}, "by_charge": {"+3": {"nearest_atoms_Å": {"Se": [2.4, 2.42, 2.42, 2.42]}, "guest_off_its_site_Å": 0.03, "largest_move_of_a_host_atom_Å": 0.18, "the_cell's_moment_μB": 0, "highest_filled_orbital": {"eV": -0.32, "percent_on_the_guest": 1}, "lowest_empty_orbital": {"eV": 1.47, "percent_on_the_guest": 56}}, "+2": {"nearest_atoms_Å": {"Se": [2.47, 2.47, 2.47, 2.47]}, "guest_off_its_site_Å": 0.03, "largest_move_of_a_host_atom_Å": 0.11, "the_cell's_moment_μB": 1, "moment_on_the_guest_μB": 0.83, "highest_filled_orbital": {"eV": 0.28, "percent_on_the_guest": 48}, "lowest_empty_orbital": {"eV": 1.57, "percent_on_the_guest": 60}}, "+1": {"nearest_atoms_Å": {"Se": [2.52, 2.51, 2.52, 2.52]}, "guest_off_its_site_Å": 0.02, "largest_move_of_a_host_atom_Å": 0.05, "the_cell's_moment_μB": 2, "moment_on_the_guest_μB": 1.59, "highest_filled_orbital": {"eV": 0.58, "percent_on_the_guest": 56}, "lowest_empty_orbital": {"eV": 2.95, "percent_on_the_guest": 46}}, "0": {"nearest_atoms_Å": {"Se": [2.54, 2.59, 2.59, 2.59]}, "guest_off_its_site_Å": 0.31, "largest_move_of_a_host_atom_Å": 0.33, "the_cell's_moment_μB": 3, "moment_on_the_guest_μB": 2.24, "highest_filled_orbital": {"eV": 1.98, "percent_on_the_guest": 53}, "lowest_empty_orbital": {"eV": 3.31, "percent_on_the_guest": 3}}}}, "DD-RSH-CAM": {"moments_and_shares": "Hirshfeld's and Voronoi's, in our DFT code", "nearest_atoms_of_the_replaced_atom_Å": {"Se": [2.51, 2.51, 2.51, 2.51]}, "by_charge": {"+3": {"nearest_atoms_Å": {"Se": [2.39, 2.41, 2.41, 2.41]}, "guest_off_its_site_Å": 0.02, "largest_move_of_a_host_atom_Å": 0.17, "the_cell's_moment_μB": 0, "highest_filled_orbital": {"eV": -0.32, "percent_on_the_guest": 1}, "lowest_empty_orbital": {"eV": 1.99, "percent_on_the_guest": 55}}, "+2": {"nearest_atoms_Å": {"Se": [2.45, 2.45, 2.46, 2.46]}, "guest_off_its_site_Å": 0.03, "largest_move_of_a_host_atom_Å": 0.11, "the_cell's_moment_μB": 1, "moment_on_the_guest_μB": 0.83, "highest_filled_orbital": {"eV": 0.2, "percent_on_the_guest": 43}, "lowest_empty_orbital": {"eV": 2.11, "percent_on_the_guest": 58}}, "+1": {"nearest_atoms_Å": {"Se": [2.52, 2.52, 2.52, 2.52]}, "guest_off_its_site_Å": 0.02, "largest_move_of_a_host_atom_Å": 0.05, "the_cell's_moment_μB": 2, "moment_on_the_guest_μB": 1.63, "highest_filled_orbital": {"eV": 0.41, "percent_on_the_guest": 52}, "lowest_empty_orbital": {"eV": 3.52, "percent_on_the_guest": 48}}, "0": {"nearest_atoms_Å": {"Se": [2.56, 2.6, 2.6, 2.6]}, "guest_off_its_site_Å": 0.31, "largest_move_of_a_host_atom_Å": 0.37, "the_cell's_moment_μB": 3, "moment_on_the_guest_μB": 2.3, "highest_filled_orbital": {"eV": 2.0, "percent_on_the_guest": 54}, "lowest_empty_orbital": {"eV": 4.01, "percent_on_the_guest": 3}}}}}, "structure": {"host": {"relaxed_in": "r²SCAN", "relaxed_by": "our DFT code", "cell": {"a": 11.404}, "sites": [["Mg", "4a", 0, 0, 0], ["Zn", "4b", 0.5, 0.5, 0.5], ["Zn", "24g", 0.0001, 0.25, 0.25], ["Se", "16e", 0.128, 0.128, 0.128], ["Se", "16e", 0.6251, 0.6251, 0.6251]], "starting_structure": "an ordered model of a disordered alloy, made by putting other elements into a structure from the Materials Project or the Crystallography Open Database and relaxing it with the learned potential PET-OMat"}, "defect_in_r²SCAN": {"supercell_vectors_Å": [[0.0, 11.404, 0.0], [-11.404, 0.0, 0.0], [0.0, 0.0, 11.404]], "the_16_nearest_atoms_from_the_guest_by_charge_Å": {"+3": [["Se", -1.39, -1.39, 1.39], ["Se", -1.44, 1.39, -1.39], ["Se", 1.39, -1.44, -1.39], ["Se", 1.39, 1.39, 1.44], ["Zn", 2.9, 0.08, -2.9], ["Zn", 0.08, 2.91, -2.91], ["Zn", 2.91, 2.91, -0.08], ["Zn", 2.92, -0.13, 2.96], ["Zn", -0.13, 2.92, 2.96], ["Zn", -2.96, -0.13, -2.92], ["Zn", 2.92, -2.96, 0.13], ["Zn", -2.96, 2.92, 0.13], ["Zn", -0.13, -2.96, -2.92], ["Zn", -2.96, -2.96, -0.09], ["Zn", 0.09, -2.96, 2.96], ["Zn", -2.97, 0.1, 2.96]], "+2": [["Se", -1.46, -1.42, 1.42], ["Se", 1.45, 1.41, 1.44], ["Se", 1.44, -1.45, -1.41], ["Se", -1.49, 1.4, -1.4], ["Zn", 0.05, 2.87, -2.88], ["Zn", 2.89, 2.87, -0.05], ["Zn", 2.89, 0.03, -2.88], ["Zn", 2.88, -0.09, 2.91], ["Zn", -0.09, 2.88, 2.92], ["Zn", -0.09, -2.92, -2.87], ["Zn", -2.92, -0.09, -2.88], ["Zn", 2.88, -2.92, 0.08], ["Zn", -2.93, 2.87, 0.09], ["Zn", -2.91, 0.05, 2.91], ["Zn", -2.91, -2.91, -0.05], ["Zn", 0.06, -2.92, 2.91]], "+1": [["Se", 1.45, 1.45, 1.48], ["Se", -1.48, 1.45, -1.45], ["Se", 1.45, -1.48, -1.45], ["Se", -1.47, -1.47, 1.47], ["Zn", 2.87, 2.87, -0.02], ["Zn", 0.02, 2.87, -2.87], ["Zn", 2.87, 0.01, -2.87], ["Zn", -2.9, -0.05, -2.86], ["Zn", 2.86, -0.05, 2.9], ["Zn", -0.05, 2.86, 2.9], ["Zn", -0.05, -2.9, -2.86], ["Zn", -2.9, 2.86, 0.05], ["Zn", 2.86, -2.9, 0.05], ["Zn", -2.89, 0.02, 2.89], ["Zn", 0.02, -2.89, 2.89], ["Zn", -2.89, -2.89, -0.02]], "0": [["Se", -1.47, -1.47, 1.47], ["Se", 1.62, 1.62, 1.22], ["Se", 1.63, -1.22, -1.62], ["Se", -1.22, 1.62, -1.62], ["Zn", -2.74, -2.74, -0.2], ["Zn", 0.2, -2.74, 2.74], ["Zn", -2.74, 0.2, 2.75], ["Zn", 0.2, -2.65, -3.01], ["Zn", -2.65, 0.2, -3.01], ["Zn", 0.2, 3.01, 2.66], ["Zn", -2.65, 3.01, -0.2], ["Zn", 3.01, -2.65, -0.2], ["Zn", 3.01, 0.2, 2.65], ["Zn", 0.2, 3.03, -3.03], ["Zn", 3.03, 3.03, -0.19], ["Zn", 3.04, 0.19, -3.03]]}}}, "notes": {"on all the methods": ["Charges from +3 to −3 were calculated, in a supercell of 64 atoms whose images lie 11.4 Å apart. There, at one mean-value k-point, away from Γ, VASP relaxed 50 defect structures with PBEsol, and then, with r²SCAN, the best at each charge that the defect held. A relaxation stops, often at its first step in the second functional, once it is predicted to gain under 4 meV more in the first or 8 meV in the second (16 after its first step), and that gain is counted. One that runs out of steps may have up to 50 meV left. The size correction (after Kumagai and Oba) uses a static permittivity of 9.2. Of the structures in PBEsol, 24 began from random distortions, at charges of +3, +2, +1 and 0. Where PBEsol left other forms near the best there, the lowest few were relaxed in r²SCAN too. That stage found no clearly lower state that is counted. Afterwards the best structure was relaxed again in r²SCAN with another net moment: 2 μB at −1 and 4 μB at −1. Such starting structures were picked by the spins that a hybrid or a second code had found in a first pass, by close d orbitals, or by the next charge's new spin. That gave a lower state, in the first supercell by 0.40 eV at −1 (from 0 to 4 μB). With 2 μB at −1 it came to no usable end.", "Only the nearest neighbours are listed, so longer bonds may be left out.", "Every value leaves out spin–orbit coupling, which in r²SCAN narrows the host's gap by 0.12 eV (6%).", "The host was relaxed with its symmetry kept. On a coarser k-mesh that both codes took, VASP's gap with the supercell's PAW files differs from our DFT code's in HSE06 by −0.019 eV (−0.7%), and in DD-RSH-CAM by −0.023 eV (−0.7%).", "DD-RSH-CAM's share of exact exchange comes from the electronic permittivity in r²SCAN, and wasn't made self-consistent. Fitted to the screening in the random-phase approximation on r²SCAN's bands, its inverse range is 1.22 Å⁻¹.", "The search can still miss a lower structure. In 91 settled defects of a random sample, twelve further random starting structures at each charge that they held lowered the least energy at some Fermi level by over 0.1 eV in 11, in r²SCAN's first supercell. The median of those falls was 0.4 eV (17% of the gap), and the largest 1.9 eV. Counting unstable charges too, 27 of 424 states fell by over 0.1 eV. This record's values include no such further random structures.", "To scale any error here, 0.1 eV is 4% of this crystal's gap in HSE06. The tests and other runs of ours that the methods' notes cite mostly used earlier builds of the programs."], "on r²SCAN": ["Aligned by the mean electrostatic potential, HSE06's valence-band top lies 0.34 eV below r²SCAN's, and its conduction-band bottom 0.20 eV above r²SCAN's, whose gap is 1.95 eV with the supercell's settings. Unless it is said below, a deep level stays put while those edges move, so its depth changes by that edge's shift.", "With r²SCAN, VASP also relaxed the states that are stable or nearly so in a larger supercell, of 128 atoms whose images lie 16.1 Å apart, and corrected them likewise. That changed their energies by +0.17 eV at +3, +0.06 eV at +2, +0.02 eV at +1 and +0.08 eV at 0. The results include those changes, while the structures and the relaxation that follows a capture are the first cell's. Any other charge takes the change of the nearest one that was repeated. Counting from the valence-band top, the first cell alone gave (+3/+2) at 0.34 eV; (+2/+1) at 0.68 eV; (+1/0) at 2.35 eV. A still larger cell might move (+3/+2) by up to as much again, either way.", "At a charge of +3, it has 4 Se at 2.43 Å, where Mg had 4 Se at 2.53 Å. At a charge of +2, with one unpaired electron and 86% of the atoms' spin on one Nb, it has 4 Se at 2.48 Å, where Mg had 4 Se at 2.53 Å. At a charge of +1, with two unpaired electrons and 89% of the atoms' spin on one Nb, it has 4 Se at 2.54 Å, where Mg had 4 Se at 2.53 Å. At a charge of 0, with three unpaired electrons and 87% of the atoms' spin on one Nb, it has 4 Se at 2.55 to 2.60 Å, where Mg had 4 Se at 2.53 Å, and lies 0.3 Å off the site.", "These energies put the crystal 8 meV per atom above its competing phases of other formulas, which is within the functional's error, so it is taken as level with them, which narrows the chemical potentials' range or fixes them.", "At a charge of +2 the defect can capture an electron from the conduction-band bottom, which frees 1.85 eV. The atoms then move, by 1.8 amu^½ Å in mass-weighted distance, and give 0.26 eV to phonons, so the emission peaks at 1.58 eV. Of that relaxation, 0.08 eV is the correction for the cell's size, mostly for the ions' polarisation beyond it. The motion and its forces are only those within the cell. By the forces that set off that motion, the phonons' mean energy is 25 meV, and so the Huang–Rhys factor is 11. That makes the band 0.19 eV wide at half its height in the cold, and 0.29 eV at 300 K. The two states' parabolas cross 2.4 eV up, which is the classical barrier to capture without light. Any error in HSE06's gap passes into these energies. Stiff modes rule the phonons' mean energy, so the Huang–Rhys factor is a lower bound. This isn't the light of a transition within Nb's own d or f shells, which wasn't calculated. In our tests of an earlier version of this method in GaN, emission peaks were 0.15 to 0.9 eV too low, or 4 to 26% of its gap.", "Where Nb has a partly filled d or f shell, its levels are less sure, since r²SCAN misplaces such a shell. At a charge of −1 a state with two unpaired electrons lay lowest in PBEsol, but had some of its charge in a band. So the one that was kept, with four unpaired electrons, may be an excited state, and that charge more stable than it seems. That near the valence-band top, and at so high a charge, (+3/+2) may not lie in the gap at all, given the error of the correction for the cell's size.", "With the Fermi level less than 0.22 eV above the valence-band top its energy is below zero, so it would form until it had pushed the Fermi level back.", "At a charge of −1, where it isn't stable, the last carriers may be the band's own, which only so small a cell holds near the defect. The size correction reaches 1.7 eV in the first supercell, so the energy at a charge of +3 is less sure. The level (+3/+2) lies inside r²SCAN's own valence band, and would leave the gap if it moved with that edge to HSE06's. HSE06 often makes so wide a gap too narrow, by a few tenths of an eV or, in the widest, by over 2 eV, so levels may lie further from one edge or both than is given, and one just inside the true gap may be missed. The edges' error also passes into the formation energies of charged states, and of those with a shallow or localised carrier.", "The chemical potentials rest on energies at 0 K in r²SCAN, by our DFT code, of the elements, the host and any competing phases, each relaxed within its symmetry and searched for lower magnetic states in small cells. Those phases were picked from lists of known and predicted crystals by earlier calculations and learned potentials' estimates, so one may have been missed. Unmeasured cells that seem to be only the host with a little of the guest weren't counted."], "on HSE06": ["Our DFT code then relaxed the perfect cell and eight of the defect's structures in HSE06, on the same lattice. The perfect cell's atoms hardly moved. The valence-band top and the gap of 2.50 eV are HSE06's by our DFT code for the crystal's own cell, whose atoms were relaxed likewise, but on a k-mesh and with its symmetry kept. That hardly changed the gap.", "At each structure's end our DFT code searched for a lower electronic state, with the net spin free. The atoms were held in that search, so it can miss a state that is lower only once they have moved. For the states that count it found none more than 0.03 eV lower.", "At a charge of −1 the defect was also relaxed from the structure and spin that it has in DD-RSH-CAM, which gave the state that counts, whose gain on relaxing is from there.", "With r²SCAN, VASP also relaxed the states that are stable or nearly so in a larger supercell, of 128 atoms whose images lie 16.1 Å apart, and corrected them likewise. That changed their energies by +0.17 eV at +3, +0.06 eV at +2, +0.02 eV at +1 and +0.08 eV at 0. HSE06 wasn't run in that cell, and its energies at those charges are given the same changes. A still larger cell might move a level by up to as much again, either way. Any other charge takes the change of the nearest one that was repeated.", "No negative state was found to be stable in the gap.", "Counting from the valence-band top, the study from r²SCAN's energies, in the same gap, has (+3/+2) at 0.23 eV; (+2/+1) at 0.65 eV; (+1/0) at 2.41 eV.", "At a charge of +3, it has 4 Se at 2.42 Å, where Mg had 4 Se at 2.53 Å. At a charge of +2, with one unpaired electron and 82% of the atoms' spin on one Nb, it has 4 Se at 2.47 Å, where Mg had 4 Se at 2.53 Å. At a charge of +1, with two unpaired electrons and 80% of the atoms' spin on one Nb, it has 4 Se at 2.52 Å, where Mg had 4 Se at 2.53 Å. At a charge of 0, with three unpaired electrons and 75% of the atoms' spin on one Nb, it has 4 Se at 2.54 to 2.59 Å, where Mg had 4 Se at 2.53 Å, and lies 0.3 Å off the site.", "The defect's own relaxation in HSE06 gained 0.01 eV at +3, 0.01 eV at +2, 0.01 eV at +1, 0.01 eV at 0 and 0.01 eV at −1.", "At a charge of +2 the defect can capture an electron from the conduction-band bottom, which frees 1.94 eV. The atoms then move, by 1.9 amu^½ Å in mass-weighted distance, and give 0.31 eV to phonons, so the emission peaks at 1.63 eV. Of that relaxation, 0.07 eV is the correction for the cell's size, mostly for the ions' polarisation beyond it. The motion and its forces are only those within the cell. By the forces that set off that motion, the phonons' mean energy is 25 meV, and so the Huang–Rhys factor is 12. That makes the band 0.21 eV wide at half its height in the cold, and 0.31 eV at 300 K. The two states' parabolas cross 2.2 eV up, which is the classical barrier to capture without light. Any error in HSE06's gap passes into these energies. Stiff modes rule the phonons' mean energy, so the Huang–Rhys factor is a lower bound. This isn't the light of a transition within Nb's own d or f shells, which wasn't calculated. This hybrid's light, as it's calculated here, wasn't checked against measurement.", "Where Nb has a partly filled d or f shell, its levels are less sure, since its starting structures and spins come from semilocal functionals, and a hybrid too can misplace such a shell. That near the valence-band top, and at so high a charge, (+3/+2) may not lie in the gap at all, given the error of the correction for the cell's size.", "HSE06 often makes so wide a gap too narrow, by a few tenths of an eV or, in the widest, by over 2 eV, so levels may lie further from one edge or both than is given, and one just inside the true gap may be missed."], "on DD-RSH-CAM": ["Our DFT code then relaxed the perfect cell and seven of the defect's structures in DD-RSH-CAM, on the same lattice. The perfect cell's atoms moved by up to 0.01 Å, which gained 0.02 eV, and the defect's structures were given the same moves beforehand. The valence-band top and the gap of 3.20 eV are DD-RSH-CAM's by our DFT code for the crystal's own cell, whose atoms were relaxed likewise, but on a k-mesh and with its symmetry kept. That hardly changed the gap. DD-RSH-CAM's share of exact exchange falls from 100% at short range to 16% at long range, which is the inverse of the crystal's electronic permittivity, and is half way between at 0.4 Å.", "At each structure's end our DFT code searched for a lower electronic state, with the net spin free. The atoms were held in that search, so it can miss a state that is lower only once they have moved. At a charge of −1 the state that counts is that search's, with four unpaired electrons, and lies 0.31 eV below the state with two unpaired electrons from which the search began, which is part of its gain on relaxing.", "With r²SCAN, VASP also relaxed the states that are stable or nearly so in a larger supercell, of 128 atoms whose images lie 16.1 Å apart, and corrected them likewise. That changed their energies by +0.17 eV at +3, +0.06 eV at +2, +0.02 eV at +1 and +0.08 eV at 0. DD-RSH-CAM wasn't run in that cell, and its energies at those charges are given the same changes. A still larger cell might move a level by up to as much again, either way. Any other charge takes the change of the nearest one that was repeated.", "No negative state was found to be stable in the gap (though the crossing (0/−1) lies only 0.37 eV inside the conduction band).", "Counting from the valence-band top, the study from r²SCAN's energies, in HSE06's gap of 2.5 eV, has (+3/+2) at 0.23 eV; (+2/+1) at 0.65 eV; (+1/0) at 2.41 eV. That puts (+3/+2) 2.27 eV, (+2/+1) 1.85 eV and (+1/0) 0.08 eV below HSE06's conduction-band bottom.", "At a charge of +3, it has 4 Se at 2.41 Å, where Mg had 4 Se at 2.52 Å. At a charge of +2, with one unpaired electron and 82% of the atoms' spin on one Nb, it has 4 Se at 2.45 Å, where Mg had 4 Se at 2.52 Å. At a charge of +1, with two unpaired electrons and 81% of the atoms' spin on one Nb, it has 4 Se at 2.52 Å, where Mg had 4 Se at 2.52 Å. At a charge of 0, with three unpaired electrons and 77% of the atoms' spin on one Nb, it has 4 Se at 2.56 to 2.60 Å, where Mg had 4 Se at 2.52 Å, and lies 0.3 Å off the site.", "The defect's own relaxation in DD-RSH-CAM gained 0.01 eV at +3, 0.01 eV at +2, 0.00 eV at +1, 0.00 eV at 0 and 0.40 eV at −1.", "The atoms then move, by 2.0 amu^½ Å in mass-weighted distance, and give 0.36 eV to phonons, so the emission peaks at 2.10 eV. Of that relaxation, 0.07 eV is the correction for the cell's size, mostly for the ions' polarisation beyond it. The motion and its forces are only those within the cell. By the forces that set off that motion, the phonons' mean energy is 27 meV, and so the Huang–Rhys factor is 13. That makes the band 0.23 eV wide at half its height in the cold, and 0.34 eV at 300 K. The two states' parabolas cross 3.0 eV up, which is the classical barrier to capture without light. Any error in DD-RSH-CAM's gap passes into these energies. Stiff modes rule the phonons' mean energy, so the Huang–Rhys factor is a lower bound. This isn't the light of a transition within Nb's own d or f shells, which wasn't calculated. This hybrid's light, as it's calculated here, wasn't checked against measurement.", "Where Nb has a partly filled d or f shell, its levels are less sure, since its starting structures and spins come from semilocal functionals, and a hybrid too can misplace such a shell. That near the valence-band top, and at so high a charge, (+3/+2) may not lie in the gap at all, given the error of the correction for the cell's size."]}, "run_times": ["HSE06 single point, with a search for lower states, in our DFT code, 2 runs (64 atoms): 230 to 235 s each on 8 vCPUs (AMD EPYC).", "HSE06 relaxation, with a search for lower states, in our DFT code, 9 runs (64 atoms): 91 to 2,744 s each on 8 vCPUs (AMD EPYC, Intel Xeon).", "HSE06 band edges of the host in our DFT code (16 atoms): 20 s on 16 vCPUs (AMD EPYC).", "HSE06 relaxation of the host's own cell in our DFT code (16 atoms): 105 s on 8 vCPUs (Intel Xeon).", "HSE06 band edges of the host in our DFT code (16 atoms): 64 s on 8 vCPUs (AMD EPYC).", "DD-RSH-CAM single point, with a search for lower states, in our DFT code, 2 runs (64 atoms): 280 to 1,440 s each on 8 vCPUs (AMD EPYC, Intel Xeon).", "DD-RSH-CAM relaxation, with a search for lower states, in our DFT code, 9 runs (64 atoms): 210 to 4,176 s each on 8 vCPUs (AMD EPYC, Intel Xeon).", "DD-RSH-CAM band edges of the host in our DFT code (16 atoms): 48 s on 16 vCPUs (AMD EPYC).", "DD-RSH-CAM relaxation of the host's own cell in our DFT code (16 atoms): 224 s on 8 vCPUs (Intel Xeon).", "DD-RSH-CAM band edges of the host in our DFT code (16 atoms): 260 s on 8 vCPUs (Intel Xeon).", "HSE06 single point of a reference in our DFT code, 2 runs (1 to 2 atoms): 17 to 20 s each on 8 vCPUs (AMD EPYC).", "r²SCAN single point, with a search for lower states, in our DFT code, 5 runs (64 atoms): 57 to 637 s each on 8 vCPUs (AMD EPYC, Intel Xeon).", "r²SCAN single point of a reference in our DFT code, 2 runs (1 to 2 atoms): 3 to 13 s each on 8 vCPUs (AMD EPYC, Intel Xeon).", "G₀W₀ of the host in our DFT code (16 atoms): 23 s on 16 vCPUs (AMD EPYC).", "G₀W₀ of a doped supercell in our DFT code (64 atoms): 83 s on 16 vCPUs (AMD EPYC)."]}